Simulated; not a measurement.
{"formula": "CaCu4As3", "space_group": "P4/mmm", "property": "relaxed structure and formation energy", "method": {"name": "r²SCAN", "program": "dft", "known_error": "On compounds other than oxides and halides in our tests, it missed measured formation enthalpies by 0.06 eV per atom and volumes by 1.6% on average. Its competing phases and elements may have used one too. Put on one zero, their energies agreed within 0.13 meV per atom in nine of ten, but about one magnetic run in fifty ended in another state."}, "notes": ["A learned potential took the relaxation's first steps, and DFT finished it. No distortion of lower symmetry was looked for, except any that an order of spins or orbitals brings, so the crystal may be unstable against one.", "The hull is built from a list of measured and predicted phases of these elements, in the same method. Most of those were relaxed by a learned potential and then loosely by DFT, which in a few left the potential's cell as it was.", "In our tests the cohesive energies of 22 transition metals missed by 0.4 eV per atom on average, and a compound carries its elements' errors in proportion.", "The states at the Fermi level are averaged over about 0.1 eV.", "A label such as As1 counts that element's sites, in the structure's order.", "The formation energy is relative to fcc Ca, fcc Cu and black As (not its usual form).", "Our list of phases has no other structure of this formula, so none was compared."], "structure": {"cell": {"a": 4.112, "c": 7.889}, "sites": [["Ca", "1a", 0, 0, 0], ["Cu", "4i", 0, 0.5, 0.3244], ["As", "1b", 0, 0, 0.5], ["As", "2h", 0.5, 0.5, 0.16]], "relaxed_in": "r²SCAN", "before_relaxation": {"source": "a calculated one from the Alexandria database", "space_group": "P4/mmm", "cell": {"a": 4.119, "c": 8.103}, "sites": [["Ca", "1a", 0, 0, 0], ["Cu", "4i", 0, 0.5, 0.3249], ["As", "1b", 0, 0, 0.5], ["As", "2h", 0.5, 0.5, 0.1599]]}}, "values": {"formation_energy_eV_per_atom": -0.353, "energy_above_hull_meV_per_atom": 18, "cohesive_energy_eV_per_atom": 3.64, "band_gap_eV": 0.0, "states_at_fermi_level_per_eV_per_atom": 0.26, "unenhanced_sommerfeld_coefficient_mJ_per_K2_per_mol_of_atoms": 0.62, "density_g_per_cm3": 6.46, "volume_Å3_per_atom": 16.67, "magnetic_order": "none", "dimensions_of_bonding": 3, "is_polar": false, "nearest_neighbours_Å": {"Cu–As": 2.43, "Ca–As": 3.17}, "neighbours": {"Ca": "8 As at 3.17 Å", "Cu": "4 As (2 at 2.43 and 2 at 2.48 Å) and 5 Cu (1 at 2.77 and 4 at 2.91 Å) [CuAs₄ tetrahedron, angles 107 to 115°]", "As1": "8 Cu at 2.48 Å", "As2": "4 Cu at 2.43 Å, 1 As at 2.52 Å and 4 Ca at 3.17 Å"}, "shortest_distances_of_other_pairs_Å": {"Ca–Cu": 3.28}, "lowest_mixture_of_other_formulas": [{"formula": "CaCu4As2", "space_group": "P4_2/mnm", "share_of_atoms": 0.84, "formation_energy_eV_per_atom": -0.422, "structure_is_by_analogy": true}, {"formula": "CuAs10", "space_group": "P-1", "share_of_atoms": 0.138, "formation_energy_eV_per_atom": -0.011, "structure_is_by_analogy": true}, {"formula": "Ca2Cu3As4", "space_group": "C222", "share_of_atoms": 0.022, "formation_energy_eV_per_atom": -0.649, "structure_is_from": "our own calculations"}], "energy_above_that_mixture_meV_per_atom": 18}, "notes_on_the_results": {"notes": ["Through its 8 As, Ca shares faces with 4 Ca, edges with 4 Ca and 8 Cu, and corners with 16 Cu. Through its 4 As, Cu shares edges with 2 Ca and 5 Cu, and corners with 4 Ca and 10 Cu (Cu–As–Cu 108 to 180°).", "The relaxed crystal is itself among the listed phases, one from Alexandria.", "No lower state came from starting with parallel spins."]}, "run_times": {"relaxation_and_ground_state": ["The learned potential PET-MAD, first guess at the structure, which DFT may not use (8 atoms): 13 s on 4 vCPUs (AMD EPYC).", "r²SCAN single point, 5 runs (8 atoms): from 4 s (216 k-points, light settings) to 10 s (216 k-points, spin-polarised, light settings) on 4 vCPUs, summing to 30 s.", "r²SCAN relaxation (8 atoms, 294 k-points, 6 steps): 59 s on 4 vCPUs (AMD EPYC 7571).", "r²SCAN single point with band energies (8 atoms, 384 k-points, bands at 160 k-points): 18 s on 4 vCPUs (Intel Xeon 6975P-C).", "Together these used 8.0 vCPU-minutes."]}}